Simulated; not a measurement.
{"formula": "Hg2Zn2OF6", "space_group": "Fd-3m", "property": "effective masses", "method": {"name": "r²SCAN without spin–orbit coupling or phonons, as the bare bands' conductivity masses, averaged over each edge's carriers at 300 K", "program": "The DFT code and BoltzTraP2 26.3.1"}, "notes": ["The distance to the next band is the least at one k-point, among the states within 0.1 eV of the edge.", "Spin–orbit coupling on its heavy atoms can change the masses markedly.", "The remaining notes are on the crystal's structure and ground state.", "The gap of a halide in r²SCAN is typically 25 to 35% too narrow, by our tests.", "With spin–orbit coupling a gap in r²SCAN is usually too narrow, so it needn't be nearer the real one than the gap without."], "caution": "Some of these results are doubtful; see the notes after them.", "values": {"electron_mass_mₑ": 0.38, "electron_density_of_states_mass_mₑ": 0.37, "effective_density_of_conduction_states_at_300_K_per_cm3": 5.6e+18, "conduction_bottom_at": "Γ", "distance_to_the_next_conduction_band_eV": 3.51, "hole_mass_mₑ": 3.6, "hole_density_of_states_mass_mₑ": 12, "effective_density_of_valence_states_at_300_K_per_cm3": 1e+21, "valence_top_at": "Γ", "distance_to_the_next_valence_band_eV": 0.0}, "structure": {"origin_choice": 2, "cell": {"a": 10.426}, "sites": [["Hg", "16c", 0, 0, 0], ["Zn", "16d", 0.5, 0.5, 0.5], ["O", "8a", 0.125, 0.125, 0.125], ["F", "48f", 0.4246, 0.125, 0.125]], "relaxed_in": "r²SCAN", "starting_structure": "a measured one from the Crystallography Open Database"}, "ground_state": {"method": "r²SCAN", "program": "dft", "energy_above_hull_meV_per_atom": 0, "magnetic_order": "none"}, "notes_on_the_results": {"notes": ["Three bands meet at the valence top.", "The gap of these bands, 1.33 eV, is well under HSE06's with spin–orbit coupling, 2.34, so their edges may be other states than the real ones, or have other shapes."], "on_the_method": {"known_error": "We have no test on bands as narrow as its holes', whose masses depend strongly on the functional, and whose real carriers often hop as small polarons."}}, "run_times": {"this_property": ["r²SCAN single point with band energies, 3 runs (22 atoms, 3×3×3 k-mesh): from 6 s (bands at 1 k-point) to 9 s (bands at 16 k-points) on 4 vCPUs (AMD EPYC), summing to 24 s.", "r²SCAN single point with band energies, 4 runs (22 atoms, 3×3×3 k-mesh): from 11 s (bands at 84 k-points) to 32 s (bands at 320 k-points) on 16 vCPUs (AMD EPYC), summing to 75 s.", "BoltzTraP2, band interpolation and Boltzmann transport (22 atoms, 7 bands, 175 irreducible k-points): 7 s on 4 vCPUs (Intel Xeon).", "Together these used 22 vCPU-minutes."]}}